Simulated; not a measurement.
{"material": "A free film of antipolar orthorhombic (Pbca) HfO2 with (001) faces, 2 layers of cations thick, at its crystal's own lattice, bare", "series": ["A free film of HfO2 with faces that come from the fluorite cube's {100}, 2 layers of cations thick, at its crystal's own lattice, bare. What changes is the phase and its face.", "A free film of antipolar orthorhombic (Pbca) HfO2 with (001) faces, at its crystal's own lattice, bare. What changes is the thickness.", "A free film of a compound in the phase antipolar orthorhombic (Pbca) with (001) faces, 2 layers of cations thick, at its crystal's own lattice, bare. What changes is the compound."], "method": "Plane-wave PAW DFT in VASP 6.6.1, with static nuclei and a 600 eV cutoff, on a neutral periodic film of Hf8O16 with 14 Å of vacuum and a dipole correction. It was cut from the crystal's r²SCAN+rVV10 structure (indexed on a cell of 9.976, 5.215 and 5.042 Å at 90.0°, 90.0° and 90.0°), with a face of 5.215 × 9.976 Å at 90.0°. Energies are on a 2×1 k-mesh that is shifted off Γ. Levels are on a 2×2 one with Γ, which can miss a band's edge, and so are HSE06's energies, as differences from r²SCAN+rVV10's. One-shot HSE06 is HSE06's energy and levels on r²SCAN+rVV10's orbitals, without self-consistency. There is no vibrational energy, substrate or electrode. The learned potential PET-MAD, with an electrostatic term of ours, relaxed 2243 arrangements of a face on 6 cuts of the crystal, with the inside held, and then 109 whole films. It also relaxed 6 starts made from the forms that like films take at another thickness or strain, in a smaller cell or in a like compound. This film comes from such a start. With steps from PET-MAD, r²SCAN+rVV10 relaxed 11 structures, and this is the lowest. The others ended +0.97, +1.05, +1.43, +1.44, +2.36, +2.36, +2.36, +2.36, +4.17 and +4.53 eV from it. No larger cell was searched, and no other phase unless this film or a like one fell into it. Every atom was free, with no symmetry. The other functionals' values are single points on that structure and on its crystal's. By our own marks, a film keeps its phase if at most a twentieth of its middle layers' bonds break, as few are new, and as vectors they lie within 0.35 Å of the crystal's on average. A bond that moves by over 1.2 Å counts as broken.", "known_errors": ["r²SCAN+rVV10's bare surface energies, as means over Wulff shapes, against 17 measured on oxides, nearly all by calorimetry on powders: 28% off on average (our mark is 25%), and 7 are too large in size; the changes between them are 79% off (mark 50%), and 37 of 49 go the right way. This missed our marks. The measurements disagree too: monoclinic ZrO2 has 3.45 J/m² by its heat of solution (Radha et al., 2009), and 1.93 by that of adsorbing water (Drazin and Castro, 2015).", "r²SCAN+rVV10's shifts of the outer atoms, against 18 from diffraction on TiO2, Al2O3, MgO and ZnO: 64% off on average (our mark is 40%), and 12 are too large in size; 16 of 18 have the right sign. This missed our marks.", "The crystals' ionisation energies in HSE06, one-shot or self-consistent, against 9 from photoemission on oxides and GaN: 7% off on average (our mark is 10%), and 3 are too large in size; the changes between them are 71% off (mark 50%), and 24 of 27 go the right way. This missed our marks.", "A search with twice the effort, from another seed, found a lower form, by over 0.02 J/m², in 0 of 40 bare films that keep their phase. The largest gain was 0.00 J/m², or 0% of their mean surface energy.", "The records give the forms so found, but a film with no such start may have missed as much.", "In PBEsol, Quantum ESPRESSO's energies for each area differ from VASP's by 1.1% on average, in 82 of our bare films.", "On average over the 348 of our bare HfO2 films that had both, one-shot HSE06 differs from self-consistent HSE06 by 0.3% in the energy for each area, +0.05 eV (+0.6%) in the ionisation energy and +0.13 eV (+2.5%) in the gap.", "Another code, our DFT code, with its own PAW files, puts the polar, antipolar and tetragonal crystals' r²SCAN+rVV10 energies over the monoclinic's within 2.1 meV per cation of VASP's, and within 3.5%."], "doubts": ["Some of these results are doubtful; see the notes after them."], "thickness_at_the_crystal's_density_nm": 0.5, "r²SCAN+rVV10_phase": "Of the 28 bonds that its middle has as cut, it has broken 16, and it has made 0 new. As vectors they lie 1.46 Å from the crystal's. The coordination there is 4.8. So it has left its phase, as it was cut.", "energies": {"about": "The film's energy over that of its crystal, for the area of its two faces, so it's their mean.", "excess_energy_J_per_m2": {"r²SCAN+rVV10": 1.593, "r²SCAN": 1.315, "PBEsol": 1.239, "LDA": 1.538, "one-shot HSE06": 1.111, "HSE06": 1.106, "spread_as_percent_of_the_main_value": 31}, "the_compound's_usual_phase": "monoclinic (P2₁/c)", "the_film's_energy_over_that_phase's_crystal_meV_per_cation": {"r²SCAN+rVV10": 1317.3, "r²SCAN": 1111.4, "PBEsol": 1048.3, "LDA": 1278.0, "one-shot HSE06": 959.0, "HSE06": 956.0}, "its_own_crystal's_part_of_that_meV_per_cation": {"r²SCAN+rVV10": 24.0, "r²SCAN": 44.1, "PBEsol": 42.3, "LDA": 28.9, "one-shot HSE06": 56.9, "HSE06": 57.8}}, "r²SCAN+rVV10_stress": {"about": "The film's stress beyond its crystal's, as the mean of its two faces. It's positive where a face would shrink, and x is along the cell's first axis.", "excess_stress_N_per_m": {"xx": 0.44, "yy": 1.26, "xy": 0.0}}, "levels_eV": {"the_top's_vacuum_over_the_bottom's": {"r²SCAN+rVV10": 0.0, "r²SCAN": 0.0, "PBEsol": 0.0, "LDA": 0.0, "HSE06": 0.0}, "about_the_edges": "Against the vacuum beside each face. The film's own edges are its last filled and first empty levels, wherever in the film they lie.", "the_film's_own_edges": {"r²SCAN+rVV10": {"top": {"ionisation_energy": 8.13, "electron_affinity": 2.67}, "bottom": {"ionisation_energy": 8.13, "electron_affinity": 2.67}, "gap": 5.45}, "one-shot HSE06": {"top": {"ionisation_energy": 8.88, "electron_affinity": 2.33}, "bottom": {"ionisation_energy": 8.88, "electron_affinity": 2.33}, "gap": 6.55}, "HSE06": {"top": {"ionisation_energy": 8.87, "electron_affinity": 2.42}, "bottom": {"ionisation_energy": 8.87, "electron_affinity": 2.42}, "gap": 6.45}}}, "r²SCAN+rVV10_structure": {"about": "Coordinations are Hoppe's effective ones, with their weighted bond lengths. An anion's charge is Bader's, with its hydrogens'. A face's anions are those down to 1.2 Å under its outer layer of cations.", "space_group_within_0.05_A": "P2_1/m", "its_cut_leaves_two_like_faces": true, "the_crystal": {"coordination": 6.9, "bond_A": 2.132, "bader_charge_e": 2.66, "anions": ["8 O on 3 cations at 2.10 Å, -1.32 e", "8 O on 4 cations at 2.17 Å, -1.34 e"]}, "layers_of_cations_from_the_top": {"coordination": [4.8, 4.8], "bond_A": [2.031, 2.031], "bader_charge_e": [2.57, 2.57]}, "spacings_between_them_A": [2.753], "their_changes_from_the_crystal's_percent": [9.2], "each_face's_anions_and_any_foreign_ones_inside": {"top": ["5 O on 2 cations at 1.96 Å, -1.25 e", "1 O on 3 cations at 2.12 Å, -1.33 e", "2 O on 4 cations at 2.18 Å, -1.36 e"], "bottom": ["5 O on 2 cations at 1.96 Å, -1.25 e", "1 O on 3 cations at 2.12 Å, -1.33 e", "2 O on 4 cations at 2.18 Å, -1.36 e"]}, "cell_A": [[5.215, 0.0, 0.0], [0.0, 9.976, 0.0], [0.0, 0.0, 19.6]], "fractional_positions": {"O": "0.2305 0.7069 0.6424; 0.2307 0.0429 0.6424; 0.1951 0.3749 0.6004; 0.6995 0.5283 0.5762; 0.6995 0.2215 0.5762; 0.8211 0.8750 0.5579; 0.3388 0.7402 0.5144; 0.3387 0.0096 0.5144; 0.1599 0.5096 0.4856; 0.1598 0.2402 0.4856; 0.6776 0.3749 0.4421; 0.7991 0.7215 0.4238; 0.7990 0.0283 0.4238; 0.3035 0.8749 0.3996; 0.2685 0.2068 0.3576; 0.2679 0.5428 0.3576", "Hf": "0.1694 0.8749 0.5914; 0.3372 0.5656 0.5797; 0.3372 0.1842 0.5797; 0.8675 0.3749 0.5301; 0.6312 0.8749 0.4699; 0.1615 0.6842 0.4203; 0.1614 0.0655 0.4203; 0.3293 0.3749 0.4086"}}, "notes_on_the_results": {"doubts": ["This film has left the phase that it was cut from, so its values are those of the lowest form that was found, and its energy for each area isn't that phase's surface energy. "]}, "run_times": ["a crystal's r²SCAN+rVV10 relaxation in VASP, with steps from PET-MAD, 3 runs (12 to 24 atoms): 415 to 482 s each on 16 vCPUs (AMD EPYC).", "a search of the faces with the learned potential PET-MAD, 6 runs (24 atoms): 184 to 412 s each on 16 vCPUs (AMD EPYC, Intel Xeon).", "a film's r²SCAN+rVV10 relaxation in VASP, with steps from PET-MAD, 14 runs (24 atoms): 180 to 2,166 s each on 16 vCPUs (AMD EPYC, Intel Xeon).", "relaxations with the learned potential PET-MAD, 3 runs (24 atoms): 32 to 69 s each on 8 vCPUs (AMD EPYC).", "a film's single points in VASP, in r²SCAN+rVV10, r²SCAN, PBEsol and the LDA, with Bader's charges by critic2 (24 atoms): 273 s on 16 vCPUs (Intel Xeon).", "a film's one-shot HSE06 single point in VASP, after one in r²SCAN+rVV10 (24 atoms): 248 s on 16 vCPUs (Intel Xeon).", "a film's HSE06 single point in VASP, after one in r²SCAN+rVV10 (24 atoms): 966 s on 32 vCPUs (Intel Xeon).", "a crystal's single points in VASP, in r²SCAN+rVV10, r²SCAN, PBEsol and the LDA, with Bader's charges by critic2 (24 atoms): 298 s on 8 vCPUs (AMD EPYC).", "a crystal's one-shot HSE06 single point in VASP, after one in r²SCAN+rVV10, 2 runs (24 atoms): 238 to 265 s each on 16 vCPUs (AMD EPYC, Intel Xeon).", "a crystal's HSE06 single point in VASP, after one in r²SCAN+rVV10, 3 runs (12 to 24 atoms): 583 to 3,796 s each on 32 vCPUs (AMD EPYC, Intel Xeon).", "a crystal's single points in VASP, in r²SCAN+rVV10, r²SCAN, PBEsol and the LDA, with Bader's charges by critic2, 2 runs (12 to 24 atoms): 176 to 325 s each on 16 vCPUs (AMD EPYC).", "a crystal's one-shot HSE06 single point in VASP, after one in r²SCAN+rVV10 (12 atoms): 135 s on 8 vCPUs (AMD EPYC).", "a crystal's r²SCAN+rVV10 relaxation in VASP, with steps from PET-MAD, 6 runs (12 atoms): 264 to 519 s each on 8 vCPUs (AMD EPYC)."]}